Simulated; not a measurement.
{"formula": "LiFe2I2Br6", "space_group": "P-1", "property": "effective masses", "method": {"name": "r²SCAN+U+rVV10 without spin–orbit coupling or phonons, as the bare bands' conductivity masses, averaged over each edge's carriers at 300 K", "program": "The DFT code and BoltzTraP2 26.3.1"}, "notes": ["A carrier's mass is the harmonic mean over directions.", "The distance to the next band is the least at one k-point, among the states within 0.1 eV of the edge.", "Spin–orbit coupling on its heavy atoms can change the masses markedly.", "The moments are held in their order, which a real crystal may have lost at 300 K. Another order, even of nearly the same energy, can halve or double a heavy mass.", "Values are capped at 50 mₑ. A heavier mass is only rough, and the interpolation's noise can make it far too light.", "These masses can depend strongly on the U, and with the same U two codes differed by a quarter in one of our tests. Real carriers in such a crystal may hop as small polarons, which are left out.", "The remaining notes are on the crystal's structure and ground state.", "In our tests on five chlorides and bromides, the gap in r²SCAN with a U was up to 1.5 eV too narrow.", "r²SCAN+U+rVV10 can choose the wrong magnetic order, or give one to a crystal that really has none."], "caution": "Some of these results are doubtful; see the notes after them.", "values": {"electron_mass_mₑ": 1.7, "electron_masses_by_direction_mₑ": {"along b": 0.57, "along c": "over 50", "normal to the bc plane": "over 50"}, "electron_density_of_states_mass_mₑ": 4.4, "effective_density_of_conduction_states_at_300_K_per_cm3": 2.3e+20, "distance_to_the_next_conduction_band_of_its_spin_eV": 0.93, "hole_mass_mₑ": 4.0, "hole_masses_by_direction_mₑ": {"at 5° from b": 1.6, "at 4° from c": 8.2, "normal to the bc plane": "over 50"}, "hole_density_of_states_mass_mₑ": 4.6, "effective_density_of_valence_states_at_300_K_per_cm3": 2.4e+20, "distance_to_the_next_valence_band_of_its_spin_eV": 0.25}, "structure": {"cell": {"a": 6.636, "b": 6.645, "c": 9.805, "alpha": 90.75, "beta": 91.72, "gamma": 119.94}, "sites": [["Li", "1a", 0, 0, 0], ["Fe", "2i", 0.3546, 0.6784, 0.2297], ["I", "2i", 0.3821, 0.6592, 0.4956], ["Br", "2i", 0.0114, 0.6815, 0.1758], ["Br", "2i", 0.313, 0.9806, 0.831], ["Br", "2i", 0.3478, 0.3406, 0.1532]], "relaxed_in": "r²SCAN+U+rVV10 (U = 2.5 eV on Fe)", "starting_structure": "a calculated one from the Alexandria database"}, "ground_state": {"method": "r²SCAN+U+rVV10", "program": "dft", "energy_above_hull_meV_per_atom": 138, "magnetic_order": "antiferromagnetic"}, "notes_on_the_results": {"notes": ["Electrons: 0.57 mₑ along b, 130 along c and 630 normal to the bc plane, with a harmonic mean of 1.69. Their density-of-states mass, with all bands and valleys, is 4.41 mₑ. At the edge's own wavevector, the next band of its spin lies 1.03 eV higher. Among the states within 0.1 eV of the edge, that vertical distance falls to about 0.93 eV.", "Holes: 1.59 mₑ at 5° from b, 8.22 at 4° from c and 480 normal to the bc plane, with a harmonic mean of 4.00. Their density-of-states mass, with all bands and valleys, is 4.55 mₑ. At the edge's own wavevector, the next band of its spin lies 0.34 eV lower. Among the states within 0.1 eV of the edge, that vertical distance falls to about 0.25 eV.", "The gap of these bands, 0.60 eV, is well under HSE06's, 1.13, but HSE06 can overstate the gaps of such compounds, so either may be the nearer.", "The real crystal may be a metal, without these band edges.", "The magnetic cell is twice as large as the crystal's primitive cell. That folds the bands, so the next band can be the same one, brought from another wavevector.", "The remaining notes are on the crystal's structure and ground state.", "The crystal's relaxation began in space group P-3 with 11 atoms in the primitive cell, and didn't keep that symmetry.", "The pattern of the opposed spins is in doubt, since the order that was lowest in rougher runs seems to lack a change of structure by which the ground state gained.", "Against the structure on which the magnetic orders were first compared, the lowest one's relaxation strains the crystal by up to 2.6% and shifts atoms by up to 0.35 Å."], "on_the_method": {"known_error": "We have no test on magnets or on bands as narrow as its holes', whose masses depend strongly on the functional and the U, and whose real carriers often hop as small polarons."}}, "run_times": {"this_property": ["r²SCAN+U+rVV10 single point with band energies, 5 runs (22 atoms, 144 k-points, spin-polarised): from 58 s (bands at 42 k-points) to 3.4 min (bands at 320 k-points) on 16 vCPUs, summing to 10 min.", "BoltzTraP2, band interpolation and Boltzmann transport (22 atoms, 10 bands, 563 irreducible k-points): 6 s on 4 vCPUs (AMD EPYC).", "Together these used 2.7 vCPU-hours."]}}